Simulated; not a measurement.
{"formula": "La2Rh4ZnAs3", "space_group": "P-4m2", "property": "relaxed structure and formation energy", "method": {"name": "r²SCAN", "program": "dft", "known_error": "On compounds other than oxides and halides in our tests, it missed measured formation enthalpies by 0.06 eV per atom and volumes by 1.6% on average. Its competing phases and elements may have used any of our builds. Put on one zero, their energies agreed within 0.13 meV per atom in nine of ten, but about one magnetic run in fifty ended in another state."}, "notes": ["A learned potential took the relaxation's first steps, and DFT finished it. No distortion of lower symmetry was looked for, except any that an order of spins or orbitals brings, so the crystal may be unstable against one.", "The hull is built from a list of measured and predicted phases of these elements, in the same method. Most of those were relaxed by a learned potential and then loosely by DFT, which in a few left the potential's cell as it was.", "In our tests the cohesive energies of 22 transition metals missed by 0.4 eV per atom on average, and a compound carries its elements' errors in proportion.", "The states at the Fermi level are averaged over about 0.1 eV.", "A label such as Rh1 counts that element's sites, in the structure's order.", "Our list of phases has no other structure of this formula, so none was compared."], "values": {"formation_energy_eV_per_atom": -1.004, "energy_above_hull_meV_per_atom": 27, "cohesive_energy_eV_per_atom": 4.97, "band_gap_eV": 0.0, "states_at_fermi_level_per_eV_per_atom": 0.53, "unenhanced_sommerfeld_coefficient_mJ_per_K2_per_mol_of_atoms": 1.24, "density_g_per_cm3": 8.85, "volume_Å3_per_atom": 18.37, "magnetic_order": "none", "dimensions_of_bonding": 3, "is_polar": false, "nearest_neighbours_Å": {"Rh–As": 2.43, "Rh–Zn": 2.48, "La–As": 3.24}, "neighbours": {"La": "6 As (4 at 3.24 and 2 at 3.29 Å), 8 Rh (4 at 3.24 and 4 at 3.35 Å) and 2 Zn at 3.29 Å [LaAs₆ trigonal prism; 1 more As at 3.97 Å]", "Rh1 and Rh2": "4 As at 2.53 Å, 4 Rh at 3.00 Å and 4 La at 3.35 Å [RhAs₄ tetrahedron, angles 107 to 114°]", "Rh3": "3 As (1 at 2.43 and 2 at 2.48 Å), 2 Zn at 2.48 Å and 4 La at 3.24 Å", "Zn": "4 Rh at 2.48 Å, 4 As at 3.00 Å and 4 La at 3.29 Å", "As1": "4 Rh at 2.48 Å, 4 Zn at 3.00 Å and 4 La at 3.29 Å", "As2": "5 Rh (1 at 2.43 and 4 at 2.53 Å) and 4 La at 3.24 Å"}, "lowest_mixture_of_other_formulas": [{"formula": "LaRh3As2", "space_group": "C2/m", "share_of_atoms": 0.6, "formation_energy_eV_per_atom": -0.96, "structure_is_from": "Alexandria"}, {"formula": "LaAs", "space_group": "Fm-3m", "share_of_atoms": 0.2, "formation_energy_eV_per_atom": -1.838, "structure_is_from": "the Materials Project"}, {"formula": "RhZn", "space_group": "Pm-3m", "share_of_atoms": 0.2, "formation_energy_eV_per_atom": -0.436, "structure_is_from": "the Materials Project"}], "energy_above_that_mixture_meV_per_atom": 27}, "structure": {"cell": {"a": 4.244, "c": 10.202}, "sites": [["La", "2g", 0, 0.5, 0.2541], ["Rh", "1a", 0, 0, 0], ["Rh", "1b", 0.5, 0.5, 0], ["Rh", "2g", 0, 0.5, 0.6267], ["Zn", "1c", 0.5, 0.5, 0.5], ["As", "1d", 0, 0, 0.5], ["As", "2g", 0, 0.5, 0.865]], "relaxed_in": "r²SCAN", "before_relaxation": {"source": "a calculated one from the Alexandria database", "space_group": "P-4m2", "cell": {"a": 4.267, "c": 10.279}, "sites": [["La", "2g", 0, 0.5, 0.2545], ["Rh", "1a", 0, 0, 0], ["Rh", "1b", 0.5, 0.5, 0], ["Rh", "2g", 0, 0.5, 0.6287], ["Zn", "1c", 0.5, 0.5, 0.5], ["As", "1d", 0, 0, 0.5], ["As", "2g", 0, 0.5, 0.8656]]}}, "notes_on_the_results": {"notes": ["Through its 6 As, La shares faces with 2 La, edges with 2 La, 9 Rh and 2 Zn, and corners with 8 La (La–As–La 126 to 136°), 10 Rh and 4 Zn. Through their 4 As, Rh1 and Rh2 each share edges with 4 La and 4 Rh, and corners with 8 La and 8 Rh (Rh–As–Rh 114 to 123°). Through its 3 As, Rh3 shares edges with 5 La and 2 Zn, and corners with 2 La, 10 Rh (Rh–As–Rh 106 to 123°) and 4 Zn. Through its 4 As, Zn shares edges with 4 La, 4 Rh and 4 Zn, and corners with 8 La, 8 Rh and 4 Zn (Zn–As–Zn 180°).", "The formation energy is relative to double hcp La, fcc Rh, hcp Zn and black As (not its usual form).", "No lower state came from starting with parallel or opposed spins."]}, "run_times": {"relaxation_and_ground_state": ["The learned potential PET-MAD, first guess at the structure, which DFT may not use (10 atoms): 11 s on 4 vCPUs (AMD EPYC).", "r²SCAN single point, 9 runs (10 atoms): from 12 s (216 k-points, light settings) to 36 s (196 k-points, spin-polarised, light settings) on 4 vCPUs (AMD EPYC), summing to 3.1 min.", "r²SCAN single point, 3 runs (20 atoms, spin-polarised, light settings): from 20 s (98 k-points) to 51 s (108 k-points) on 16 vCPUs (AMD EPYC), summing to 1.7 min.", "r²SCAN relaxation (10 atoms, 200 k-points, 5 steps): 28 s on 4 vCPUs (AMD EPYC).", "r²SCAN single point with band energies (10 atoms, 256 k-points, bands at 126 k-points): 15 s on 16 vCPUs (AMD EPYC).", "Together these used 47 vCPU-minutes."]}}